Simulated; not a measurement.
{"formula": "PbCO3", "space_group": "Pnma", "property": "point defect", "of": {"defect": "Tl on Pb's site"}, "method": {"name": "r²SCAN supercell at one k-point, searched from several starting structures in PBEsol, corrected for its size, and set against HSE06's band edges", "program": "VASP 6.6.1, with our DFT code for the band edges and the permittivity, and pydefect 0.10.1 for the correction", "known_error": "Twenty-four acceptors' levels were 0.26 eV from measured ones on average, and mostly too deep; formation energies were 0.5 eV off for Schottky and Frenkel pairs, nearly all in halides, and a like calculation of neutral oxygen vacancies was 0.8 eV off."}, "notes": ["Charges from +1 to −1 were calculated, in a supercell of 80 atoms whose images lie 10.5 Å apart. There, at one mean-value k-point, away from Γ, VASP relaxed nine defect structures with PBEsol, and then, with r²SCAN, the best at each charge that the defect held. A relaxation stops, often at its first step in the second functional, once it is predicted to gain under 4 meV more in the first or 8 meV in the second, and that gain is counted. One that runs out of steps may have up to 50 meV left. The size correction (after Kumagai and Oba) uses a static permittivity of 20 to 34 by axis.", "Spin–orbit coupling is left out, and could move a level in the 6p shell of Tl by half an eV or more, though hardly one in its 6s shell.", "Only the nearest neighbours are listed, so longer bonds may be left out. In such a compound of Pb, HSE06's gap may be too wide as well as too narrow, and the levels' depths err with it. The edges' error also passes into the formation energies of charged states, and of those with a shallow or localised carrier.", "The remaining notes are on the crystal's structure and ground state.", "The gap in r²SCAN is typically 20 to 30% too narrow, by our tests.", "With spin–orbit coupling a gap in r²SCAN is usually too narrow, so it needn't be nearer the real one than the gap without."], "caution": "Some of these results are doubtful; see the notes after them.", "structure": {"cell": {"a": 6.094, "b": 5.189, "c": 8.529}, "sites": [["Pb", "4c", 0.2459, 0.25, 0.0831], ["C", "4c", 0.0886, 0.25, 0.7397], ["O", "4c", 0.097, 0.25, 0.5888], ["O", "8d", 0.0906, 0.0351, 0.8155]], "relaxed_in": "r²SCAN", "starting_structure": "a calculated one from the Materials Project"}, "values": {"host_band_gap_eV": 4.63, "stable_charges": [-1], "further_charges_may_be_stable": true, "transition_levels": [], "formation_energy_with_fermi_level_at_valence_band_top_eV": {"-1": 2.16}, "formation_energy_with_fermi_level_in_mid_gap_eV": -0.15, "growth_for_these_energies": {"favours_the_defect": "most", "chemical_potentials_from_elements_at_0_K_eV": {"Tl": -1.08, "Pb": -2.27}, "in_equilibrium_with": ["O₂ gas at 1000 K and 1 bar", "solid CO₂ from the Materials Project", "solid Tl₂CO₃ from the Materials Project"]}}, "ground_state": {"method": "r²SCAN", "program": "our DFT code", "energy_above_hull_meV_per_atom": 0, "magnetic_order": "none"}, "notes_on_the_results": {"notes": ["Aligned by the mean electrostatic potential, HSE06's valence-band top lies 0.52 eV below r²SCAN's, and its conduction-band bottom 0.30 eV above r²SCAN's, whose gap is 3.81 eV with the supercell's settings. These values leave out spin–orbit coupling, which narrows the ground state's gap by 0.27 eV. Unless it is said below, a deep level stays put while those edges move, so its depth changes by that edge's shift.", "At a charge of −1, it has 9 O at 2.81 to 2.94 Å and 3 C at 3.23 Å, where Pb had 9 O at 2.59 to 2.77 Å and 3 C at 3.09 Å. At a charge of +1, it has 7 O at 2.23 to 2.59 Å and 3 C at 2.78 to 3.07 Å, where Pb had 9 O at 2.59 to 2.77 Å and 3 C at 3.09 Å (of which 2 O are now 2.88 to 3.14 Å away).", "The following capture's numbers are only for information, and aren't settled, since the energy of one of its two charges isn't. At a charge of 0 the defect can capture an electron from the conduction-band bottom, which frees 3.45 eV. The atoms then move, by 5.1 amu^½ Å in mass-weighted distance, and give 1.37 eV to phonons, so the emission peaks at 2.08 eV. Of that relaxation, 0.42 eV is the correction for the cell's size, mostly for the ions' polarisation beyond it. The motion and its forces are only those within the cell. By the forces that set off that motion, the phonons' mean energy is 52 meV, and so the Huang–Rhys factor is 26. That makes the band 0.63 eV wide at half its height in the cold, and 0.72 eV at 300 K. The two states' parabolas cross 0.79 eV up, which is the classical barrier to capture without light. Any error in HSE06's gap passes into these energies. This capture is at the level (0/−1), 1.17 eV above the valence-band top and 3.45 eV below the conduction-band bottom. That isn't among the levels above, since the state at a charge of 0 misses being stable by 0.29 eV where it comes nearest. In that state, with one unpaired electron and 43% of the atoms' spin on one Tl, it has 9 O at 2.52 to 2.99 Å and 3 C at 3.00 to 3.12 Å, where Pb had 9 O at 2.59 to 2.77 Å and 3 C at 3.09 Å.", "At a charge of +1, but for the move of the valence-band top to HSE06's, holes are bound hardly more deeply than in the perfect crystal, if at all, and may lie on the host. So that charge isn't counted. Whether a charge more positive than −1 is stable isn't known, since that turns on an energy that this method can't give.", "These numbers aren't settled, and are only for information. With the Fermi level at the valence-band top, the formation energy came out at −0.77 eV at a charge of +1 and 0.98 eV at 0. Counted from the valence-band top, the runs put the level (+1/−1) at 1.47 eV.", "O₂ is taken as no richer than at 1000 K and 1 bar, and all else is at 0 K. With the Fermi level less than 2.47 eV below the conduction-band bottom its energy is below zero, so it would form until it had pushed the Fermi level back.", "The remaining notes are on the crystal's structure and ground state.", "The crystal's relaxation began in space group P2_1/c with 20 atoms in the primitive cell, and ended within 0.03 Å of the higher symmetry of space group Pnma."]}, "run_times": {"this_property": ["Our DFT code, r²SCAN single point, 2 runs (20 atoms): 13 s (36 k-points) and 24 s (144 k-points) on 4 vCPUs (AMD EPYC).", "Our DFT code, HSE06 single point with band energies (20 atoms, 24 k-points, bands at 1 k-point): 44 s on 16 vCPUs (AMD EPYC).", "Our DFT code, r²SCAN single point with band energies (20 atoms, 90 k-points, bands at 4 k-points): 19 s on 4 vCPUs (AMD EPYC).", "Our DFT code, r²SCAN DFPT Γ-point phonons, permittivity and Born charges with their ground state (20 atoms, 36 k-points, further k-points of its own for the field's response): 36 s on 16 vCPUs (AMD EPYC).", "pydefect, finite-size charge corrections, 10 runs: 2 s each on 4 vCPUs, summing to 20 s.", "Its runs, timed or not, include those on the perfect crystal, and any on an element, but not those behind its hull of competing phases."]}}